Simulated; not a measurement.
{"formula": "Sn2Te5", "space_group": "C2/m", "property": "refractive index and optical absorption", "method": {"name": "r²SCAN+rVV10 by independent particles, moved to HSE06's gap, without excitons, local fields, phonons or spin–orbit coupling", "program": "dft", "known_error": "In our tests on 54 crystals with direct gaps over 1.2 eV, it missed the refractive index measured below the gap by 3% on average, while Abbe numbers were about a quarter too high, and absorption near the edge was often only half the measured."}, "notes": ["Local fields would lower the index and the absorption most for light polarised perpendicular to its layers. In our tests on four layered semiconductors, that index less the one within the layers was 0.2 to 0.6 too high, so a large birefringence may be half the real one, and a small one many times too small or of the wrong sign. If p, d or f levels of Te form a band edge, spin–orbit coupling mixes them, which can shrink the spread between polarisations.", "Coordinates of k are in the reciprocal axes of the conventional cell."], "caution": "The crystal's structure or ground state is in some doubt; see the notes after the results.", "structure": {"cell": {"a": 14.416, "b": 4.288, "c": 9.674, "beta": 124.95}, "sites": [["Sn", "4i", 0.3779, 0, 0.6387], ["Te", "2a", 0, 0, 0], ["Te", "4i", 0.1192, 0, 0.5708], ["Te", "4i", 0.3899, 0, 0.0873]], "relaxed_in": "r²SCAN+rVV10", "starting_structure": "a calculated one from the Alexandria database"}, "values": {"refractive_index_at_long_wavelengths": 4.68, "electronic_permittivity": 21.9, "refractive_index_at_589_nm": 4.45, "refractive_index_at_589_nm_by_polarisation": {"at 11° from a": 4.47, "along b": 5.3, "at 24° from c": 4.02}, "birefringence_at_long_wavelengths": 2.066, "birefringence_at_589_nm": 1.286, "abbe_number": null, "onset_of_direct_absorption_at_1_per_μm_eV": 0.81, "onset_above_band_gap_eV": 0.43, "onset_of_direct_absorption_at_10_per_μm_eV": 1.23, "direct_absorption_at_589_nm_per_μm": 82, "efficiency_of_an_ideal_solar_cell_0.5_μm_thick_by_direct_absorption_percent": 6.8}, "ground_state": {"method": "r²SCAN+rVV10", "program": "dft", "energy_above_hull_meV_per_atom": 74, "magnetic_order": "none"}, "notes_on_the_results": {"notes": ["Every transition is moved up by 0.23 eV, which makes the least direct gap 0.80 eV, as in HSE06. The band gap in HSE06 is 0.38 eV, and without phonons nothing is absorbed between the two.", "The transition across r²SCAN+rVV10's least direct gap, at the zone-boundary point k = (0, 0, 0.5), is allowed: its Kane energy 2|p|²/m is 4.88 eV, as a mean over polarisations.", "Some polarisation reaches 1 per μm at 0.80 eV, and at 1.24 eV all of them do, a spread of 0.44 eV. The first polarisation lies at 9° from a and the last along b, 90° apart.", "Up to 8 eV, the mean ε₂, smoothed, has a peak of 38 at 1.9 eV.", "Light of 589 nm lies above the direct gap, so the index there is the real part of a complex one, which we haven't tested and which can change fast with the wavelength. The mean index doesn't rise from 656 nm to 486, where it is 5.93 and 3.60, so it has no Abbe number.", "Sunlight (AM1.5G) offers 67.1 mA/cm² above the band gap of 0.38 eV, of which a film 500 nm thick on a mirror, with no reflection at its front, absorbs 53.4 by direct transitions. With only the radiative loss of a perfect absorber with that gap, a film's efficiency would be 6.8%.", "Spin–orbit coupling, which is left out, narrows the band gap by 0.07 eV, but hardly changes the least direct one.", "The onsets share the error of HSE06's gap. In our tests on 27 semiconductors to which it gave under 1 eV, HSE06 missed the measured gap by 0.2 eV on average.", "The remaining notes are on the crystal's structure and ground state.", "In r²SCAN+rVV10, a gap as narrow as this crystal's is often half the real one, or less."]}, "run_times": {"this_property": ["HSE06 single point with band energies, 2 runs (7 atoms, 81 k-points): 2.6 min (bands at 5 k-points) and 3.0 min (bands at 9 k-points) on 16 vCPUs (AMD EPYC).", "r²SCAN+rVV10 single point with independent-particle optics, 2 runs (7 atoms, 135 k-points): 23 s (1 k-point for the optics, 13 empty bands) and 9.1 min (43 empty bands) on 4 vCPUs (AMD EPYC).", "Together these used 2.1 vCPU-hours."]}}